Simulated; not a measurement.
{"formula": "MnSb2O6Se", "space_group": "C2/c", "property": "relaxed structure and formation energy", "method": {"name": "r²SCAN+U (U = 1.7 eV on Mn)", "program": "dft", "known_error": "On oxides and halides with a U in our tests, it missed measured formation enthalpies by 0.03 eV per atom and volumes by 1% on average. Its competing phases and elements may have used any of our builds. Put on one zero, their energies agreed within 0.13 meV per atom in nine of ten, but about one magnetic run in fifty ended in another state."}, "notes": ["The values with spin–orbit coupling rest on a further run, with no atom moved and the spins started along c. All the others leave it out.", "The hull is built from a list of measured and predicted phases of these elements, in the same method. Most of those were relaxed by a learned potential and then loosely by DFT, which in a few left the potential's cell as it was.", "The energies of the metals with a U, and of O₂, F₂ and Cl₂, each have a shift that is fitted to measured formation enthalpies.", "A label such as O1 counts that element's sites, in the structure's order.", "Our list of phases has no other structure of this formula, so none was compared.", "Its gap is called direct or indirect in the zone of the magnetic cell, which is twice as large as the crystal's primitive cell and folds its bands.", "In our tests on oxides, the gap in r²SCAN with a U missed measured ones by 0.5 eV on average, and was about as often too wide as too narrow.", "r²SCAN+U can choose the wrong magnetic order, or give one to a crystal that really has none."], "values": {"formation_energy_eV_per_atom": -1.328, "energy_above_hull_meV_per_atom": 284, "band_gap_eV": 2.38, "gap_is_direct": false, "least_direct_gap_eV": 2.41, "density_g_per_cm3": 5.2, "volume_Å3_per_atom": 15.11, "magnetic_order": "antiferromagnetic", "kind_of_order_is_decided_in_this_method": true, "net_moment_μB_per_formula_unit": 0.0, "formation_energy_with_spin_orbit_eV_per_atom": -1.319, "band_gap_with_spin_orbit_eV": 2.37, "dimensions_of_bonding": 3, "is_polar": false, "nearest_neighbours_Å": {"O–Se": 1.68, "Sb–O": 2.01, "Mn–O": 2.05}, "neighbours": {"Mn": "6 O (2 at 2.05, 2 at 2.22 and 2 at 2.54 Å) [MnO₆ octahedron, uneven bonds, angles 77 to 103°]", "Sb": "6 O (4 at 2.01 to 2.29 and 2 at 2.87 to 2.91 Å) [1 more O at 3.25 Å]", "O1": "2 Sb at 2.12 and 2.29 Å, 1 Se at 2.14 Å and 1 Mn at 2.22 Å", "O2": "1 Se at 1.68 Å, 1 Mn at 2.54 Å (Se–O–Mn 141°) and 2 Sb at 2.87 and 2.91 Å", "O3": "2 Sb at 2.01 and 2.12 Å and 1 Mn at 2.05 Å", "Se": "4 O (2 at 1.68 and 2 at 2.14 Å, the nearest two 105° apart)"}, "shortest_distances_of_other_pairs_Å": {"Mn–Sb": 3.25, "Sb–Sb": 3.26}, "lowest_mixture_of_other_formulas": [{"formula": "MnSb2O6", "space_group": "P321", "share_of_atoms": 0.9, "formation_energy_eV_per_atom": -1.791, "structure_is_from": "the Materials Project"}, {"formula": "Se", "share_of_atoms": 0.1}], "energy_above_that_mixture_meV_per_atom": 284}, "structure": {"cell": {"a": 9.287, "b": 5.969, "c": 11.219, "beta": 103.62}, "sites": [["Mn", "4c", 0.25, 0.25, 0], ["Sb", "8f", 0.1182, 0.2223, 0.5728], ["O", "8f", 0.0607, 0.1494, 0.0775], ["O", "8f", 0.1423, 0.021, 0.8093], ["O", "8f", 0.194, 0.428, 0.4457], ["Se", "4e", 0, 0.1517, 0.25]], "relaxed_in": "r²SCAN+U (U = 1.7 eV on Mn)", "before_relaxation": {"source": "a calculated one from the Open Quantum Materials Database", "space_group": "C2/c", "cell": {"a": 9.37, "b": 5.708, "c": 10.509, "beta": 104.48}, "sites": [["Mn", "4c", 0.25, 0.25, 0], ["Sb", "8f", 0.1232, 0.2348, 0.5858], ["O", "8f", 0.0664, 0.1503, 0.0798], ["O", "8f", 0.1429, 0.0347, 0.8132], ["O", "8f", 0.1847, 0.4207, 0.4273], ["Se", "4e", 0, 0.1653, 0.25]]}}, "notes_on_the_results": {"notes": ["DFT reaches this structure both by itself and after a learned potential has taken the relaxation's first steps. No distortion of lower symmetry was looked for, except any that an order of spins or orbitals brings, so the crystal may be unstable against one.", "Through its 6 O, Mn shares edges with 4 Sb, and corners with 4 Sb and 4 Se. Through its 6 O, Sb shares edges with 2 Mn, 2 Sb and 1 Se, and corners with 2 Mn, 2 Sb (Sb–O–Sb 124°) and 2 Se. Through its 4 O, Se shares edges with 2 Sb, and corners with 4 Mn and 4 Sb.", "The formation energy is relative to Mn's fitted energy, rhombohedral Sb, O₂'s fitted energy and trigonal Se.", "Occupations of the d shells' natural orbitals, out of 1 for each spin, with U = 1.7 eV on Mn: Mn, majority 1.00 × 2, 0.99 × 2, 0.97 and minority 0.12, 0.05, 0.04, 0.03, 0.02."]}, "run_times": {"relaxation_and_ground_state": ["The learned potential PET-OMat, first guess at the structure, which DFT may not use (20 atoms): 9 s on 4 vCPUs (AMD EPYC).", "r²SCAN+U single point, 4 runs (20 atoms, spin-polarised): from 16 s to 32 s (both of those: 32 k-points, light settings) on 4 vCPUs, summing to 91 s.", "r²SCAN+U single point, 10 runs (spin-polarised): from 7 s (20 atoms, 32 k-points, light settings) to 29 s (40 atoms, 72 k-points) on 16 vCPUs (AMD EPYC), summing to 2.4 min.", "r²SCAN+U relaxation, 3 runs (20 atoms, spin-polarised): from 11 s (24 k-points, 2 steps) to 25 s (32 k-points, 8 steps) on 16 vCPUs (AMD EPYC), summing to 54 s.", "r²SCAN+U single point with band energies, 3 runs (40 atoms, spin-polarised): from 21 s (12 k-points, bands at 12 k-points) to 3.4 min (72 k-points, bands at 57 k-points) on 16 vCPUs (AMD EPYC), summing to 4.6 min.", "r²SCAN+U+SOC single point with band energies (40 atoms, 12 k-points, bands at 12 k-points): 66 s on 16 vCPUs (AMD EPYC).", "Together these used 2.5 vCPU-hours."]}}